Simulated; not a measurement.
{"formula": "Sm2Ti2O5S2", "space_group": "I4/mmm", "property": "relaxed structure and ground state", "method": {"name": "AM05", "program": "VASP 6.6.1", "in_general": "The crystal is relaxed with density functional theory in VASP, a plane-wave PAW code, using AM05, a GGA functional, with spin. DFT starts from a learned potential's guess (PET-MAD or PET-OMat) where that lies near the starting structure, and from the starting structure too where the guess goes far. A few collinear magnetic orders are tried wherever a moment survives, and the relaxation keeps the starting symmetry unless such an order lowers it. All this is at 0 K, for perfectly ordered crystals, without zero-point energy, spin–orbit coupling, a Hubbard U or long-range dispersion forces. VASP gives the energies, forces and stresses, and our own optimiser moves the atoms and the cell, with the stress corrected for the finite cutoff.", "caveats": ["Sm's empty 4f level may really lie below the conduction band, and narrow the gap.", "Holding 4f in the core can leave false steps in formation energy against La and Lu, which keep it in the valence. We haven't measured them in AM05. A frozen 4f shell overstates the lanthanides' contraction. In our r²SCAN tests against measured cells, insulators' volumes were typically 2% too large with Pr or Nd and 1 to 2% too small with Dy to Tm, against 0.5% too large with Y, La or Lu.", "Our PAW files hold the 4f electrons of Sm in the core, as those of a trivalent ion, so its 4f moments and levels are left out unless a method treats that shell by name."]}, "notes": ["Sm is calculated as trivalent, with its 4f electrons held in the core, so their moment and levels are left out."], "structure": {"cell": {"a": 3.803, "c": 22.867}, "sites": [["Sm", "4e", 0, 0, 0.3339], ["Ti", "4e", 0, 0, 0.0785], ["O", "2a", 0, 0, 0], ["O", "8g", 0, 0.5, 0.0979], ["S", "4e", 0, 0, 0.2044]], "relaxed_in": "AM05", "starting_structure": "a measured one from the Crystallography Open Database", "before_relaxation": {"space_group": "I4/mmm", "cell": {"a": 3.819, "c": 22.964}, "sites": [["Sm", "4e", 0, 0, 0.3338], ["Ti", "4e", 0, 0, 0.0781], ["O", "2a", 0, 0, 0], ["O", "8g", 0, 0.5, 0.0975], ["S", "4e", 0, 0, 0.2037]]}}, "values": {"volume_Å3_per_atom": 15.03, "density_g_per_cm3": 5.43, "band_gap_eV": 0.74, "least_direct_gap_eV": 0.74, "magnetic_order_without_4f_moments": "none"}, "measured": ["Measured at an unlisted temperature: a = 3.819 Å and c = 22.964 Å (C. R. Acad. Sci. Paris, T. 1, Serie II 2, 93, 1999; COD 1009075). The relaxed volume is 1.3% smaller. In the measured cell, the relaxed fractional coordinates put every atom within 0.02 Å of its measured place."], "notes_on_the_results": {"notes": ["Relaxed Sm₂Ti₂O₅S₂: space group I4/mmm, 11 atoms in the primitive cell, 15.03 Å³ per atom, 5.43 g/cm³", "Neighbours: Sm has 4 O at 2.46 Å and 5 S (4 at 2.83 and 1 at 2.96 Å). Ti has 5 O (1 at 1.79 and 4 at 1.95 Å) and 1 S at 2.88 Å [TiO₅S octahedron, uneven bonds, angles 77 to 103°]. O1 has 2 Ti at 1.79 Å (180° apart). O2 has 2 Ti at 1.95 Å (154° apart) and 2 Sm at 2.46 Å. S has 5 Sm (4 at 2.83 and 1 at 2.96 Å) and 1 Ti at 2.88 Å. The shortest Sm–Ti distance is 3.35 Å, Ti–Ti 3.59 Å and Sm–Sm 3.80 Å.", "Elemental O couldn't be calculated in AM05, so there is no formation energy.", "Elemental S couldn't be calculated in AM05, so there is no formation energy.", "Holding 4f in the core can leave false steps in formation energy against La and Lu, which keep it in the valence. We haven't measured them in AM05. A frozen 4f shell overstates the lanthanides' contraction. In our r²SCAN tests against measured cells, insulators' volumes were typically 2% too large with Pr or Nd and 1 to 2% too small with Dy to Tm, against 0.5% too large with Y, La or Lu. Sm's empty 4f level may really lie below the conduction band, and narrow the gap.", "Magnetism: no moments survive from a start with parallel spins. Sm's 4f moment is left out, since its 4f electrons are held in the core.", "Band gap (AM05): 0.74 eV, direct, at Γ. The valence bands are as high at the zone-boundary point k = (0, 0, 1), to within 0.01 eV. Here k is in the reciprocal axes of the conventional cell."]}, "run_times": {"this_calculation": ["VASP, AM05 single point, 3 runs (11 atoms): from 37 s (200 k-points) to 49 s (128 k-points) on 16 vCPUs, summing to 2.1 min.", "The learned potential PET-OMat, finite-difference Hessian to precondition DFT's relaxation (11 atoms): 12 s on 4 vCPUs (AMD EPYC).", "VASP, AM05 relaxation (11 atoms, 72 k-points, 3 steps): 1.8 min on 16 vCPUs (Intel Xeon).", "VASP, AM05 single point with band energies (11 atoms, 128 k-points, bands at 103 k-points): 1.8 min on 16 vCPUs (Intel Xeon).", "Together these used 93 vCPU-minutes."]}}